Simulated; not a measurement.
{"formula": "BiGa2OF7", "space_group": "Imm2", "property": "band gap under pressure", "method": {"name": "r²SCAN, from cells of slightly less and more volume with the shape and atoms relaxed, at 0 K", "program": "dft", "known_error": "In our tests of r²SCAN on nine mostly stiff crystals without moments, the gap's dE/d ln V was on average 1.0 eV from the measured one and its dE/dP 7 meV per GPa, though a soft crystal's error per GPa can be many times that."}, "notes": ["The slopes leave out spin–orbit coupling, which can change them.", "The remaining notes are on the crystal's structure and ground state.", "With spin–orbit coupling a gap in r²SCAN is usually too narrow, so it needn't be nearer the real one than the gap without."], "caution": "Some of these results are doubtful; see the notes after them.", "structure": {"cell": {"a": 5.9, "b": 7.218, "c": 7.317}, "sites": [["Bi", "2a", 0, 0, 0], ["Ga", "4c", 0.2466, 0, 0.4572], ["O", "2a", 0, 0, 0.2912], ["F", "2a", 0, 0, 0.6398], ["F", "2b", 0, 0.5, 0.1263], ["F", "2b", 0, 0.5, 0.7893], ["F", "8e", 0.2498, 0.2396, 0.9799]], "relaxed_in": "r²SCAN", "starting_structure": "a calculated one, made by putting other elements into a structure from the Materials Project or the Crystallography Open Database and relaxing it with the learned potential PET-OMat"}, "values": {"gap_slope_with_pressure_meV_per_GPa": 7.3, "gap_slope_with_log_volume_eV": -0.48, "least_direct_gap_slope_with_log_volume_eV": -1.18, "hydrostatic_bulk_modulus_GPa": 66.4}, "ground_state": {"method": "r²SCAN", "program": "dft", "energy_above_hull_meV_per_atom": 66, "band_gap_eV": 5.09, "band_gap_with_spin_orbit_eV": 4.38, "magnetic_order": "none"}, "notes_on_the_results": {"notes": ["With 2% less and more volume (steps of 0.02 in ln V), and the shape and atoms relaxed, the pressure changes by +1.42 and −1.23 GPa, which is a bulk modulus of 66.4 GPa. Each 1% of volume changes a by 0.21%, b by 0.27% and c by 0.52%.", "The r²SCAN gap changes by +7 meV when squeezed and by −13 meV when stretched, so dE/d ln V is −0.48 eV and dE/dP is 7.3 meV per GPa. The two sides differ, so that slope is rough.", "The least direct gap changes by +22 meV when squeezed and by −25 meV when stretched, so its dE/d ln V is −1.18 eV and its dE/dP is 17.7 meV per GPa.", "A slope of under 1 eV in the volume is within the method's error, so even its sign is unsure.", "The remaining notes are on the crystal's structure and ground state.", "Without spin–orbit coupling, a wide gap in r²SCAN of an oxide of Bi is typically within about 10% of the measured edge of absorption."]}, "run_times": {"this_property": ["r²SCAN relaxation in a fixed cell, 8 runs (11 atoms, 256 k-points): from 12 s (2 steps) to 19 s (6 steps) on 16 vCPUs (AMD EPYC), summing to 2.0 min.", "r²SCAN single point with band energies, 3 runs (11 atoms, 4×4×4 k-mesh): from 13 s (bands at 44 k-points) to 15 s (bands at 56 k-points) on 4 vCPUs (AMD EPYC), summing to 43 s.", "Together these used 35 vCPU-minutes."]}}